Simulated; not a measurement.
{"formula": "Sr5ZrTi4O15", "space_group": "R-3m", "property": "lattice thermal conductivity", "of": {"temperature_K": 300}, "method": {"name": "harmonic phonons by finite displacements in r²SCAN", "program": "Our DFT code for the forces and phonopy 4.13 for the interpolation, with our own scripts for the force constants and sums", "known_error": "In our tests of r²SCAN, 11 of 136 crystals with a measured structure had an imaginary mode, and in 7 crystals whose lowest mode was at 20i to 73i cm⁻¹, VASP's lay within 9 cm⁻¹ of it."}, "notes": ["Wavevectors q are in the reciprocal axes of the conventional cell.", "The remaining notes are on the crystal's structure and ground state.", "The gap in r²SCAN is typically 20 to 30% too narrow, by our tests."], "caution": "Some of these results are doubtful; see the notes after them.", "structure": {"cell": {"a": 5.588, "c": 34.314}, "sites": [["Sr", "3a", 0, 0, 0], ["Sr", "6c", 0, 0, 0.2027], ["Sr", "6c", 0, 0, 0.3979], ["Zr", "3b", 0, 0, 0.5], ["Ti", "6c", 0, 0, 0.0983], ["Ti", "6c", 0, 0, 0.3004], ["O", "9e", 0.5, 0, 0], ["O", "18h", 0.1617, 0.8383, 0.1312], ["O", "18h", 0.1658, 0.8342, 0.7321]], "relaxed_in": "r²SCAN", "starting_structure": "a calculated one from the Materials Project"}, "values": {"conductivity_W_per_m_K": null}, "ground_state": {"method": "r²SCAN", "program": "our DFT code", "energy_above_hull_meV_per_atom": 15, "magnetic_order": "none"}, "notes_on_the_results": {"notes": ["No conductivity was calculated, since the Boltzmann equation needs every phonon to be real.", "There are imaginary modes at 4 of the 4 wavevectors that were calculated. The lowest calculated mode is 107i cm⁻¹ at q = (0, 0, 3/2). It has 100% of its kinetic energy on O. O moves furthest. So the crystal would distort at 0 K, unless zero-point motion prevents it. Heat can make such a structure stable, which harmonic phonons can't show.", "The remaining notes are on the crystal's structure and ground state.", "Only estimates put some other structures of this formula higher, so one may still be lower. They rest partly on a stored DFT result in our DFT code's r²SCAN+rVV10, shifted by a fit to the scale of our DFT code's r²SCAN, and partly on a structure that a learned potential relaxed, and DFT didn't."]}, "run_times": {"this_property": ["Our DFT code, r²SCAN single point (25 atoms, 128 k-points): 27 s on 4 vCPUs (AMD EPYC).", "Our DFT code, r²SCAN single point, 82 runs: from 25 s (25 atoms, 128 k-points) to 1.7 min (50 atoms, 64 k-points) on 16 vCPUs (AMD EPYC), summing to 74 min.", "Our DFT code, r²SCAN DFPT permittivity and Born charges with their ground state (25 atoms, 50 k-points, further k-points of its own for the field's response): 32 s on 16 vCPUs (AMD EPYC).", "phonopy, phonon spectrum and thermal properties from given force constants (25 atoms): 6 s on 4 vCPUs (AMD EPYC).", "phonopy, phonon density of states from given force constants (25 atoms): 3 s on 4 vCPUs (AMD EPYC).", "Together these used 20 vCPU-hours."]}}